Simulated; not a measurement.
{"formula": "BiVO4", "space_group": "Pbcn", "property": "point defect", "of": {"defect": "interstitial O"}, "method": {"name": "HSE06 supercell at one k-point, with the atoms held where r²SCAN left them after a search in PBEsol, and corrected for its size", "program": "VASP 6.6.1, with our DFT code for the band gap and the permittivities, and pydefect 0.10.1 for the correction", "known_error": "This sort of defect wasn't checked systematically, but donors' levels deeper than 0.1 eV were 0.3 eV from measured ones on average, and anion vacancies' 0.5 eV."}, "notes": ["Each charge's spin was chosen at a k-point that splits degenerate levels, and in PBEsol unless another came close there, so a higher one may be the true one. Only its likeliest places were calculated, so a lower one may have been missed. Only the nearest neighbours are listed, so longer bonds may be left out.", "The remaining notes are on the crystal's structure and ground state.", "A real form can lie above another if it is made at high pressure or temperature. DFT can also misrank two forms, as r²SCAN puts rutile above anatase, and hcp Co above bcc.", "With spin–orbit coupling a gap in r²SCAN is usually too narrow, so it needn't be nearer the real one than the gap without."], "caution": "Some of these results are doubtful; see the notes after them.", "values": {"host_band_gap_eV": 3.73, "stable_charges": [2, 1, 0, -2], "transition_levels": [{"charges": "+2/+1", "above_valence_band_eV": 1.2, "below_conduction_band_eV": 2.53}, {"charges": "+1/0", "above_valence_band_eV": 1.42, "below_conduction_band_eV": 2.31}, {"charges": "0/-2", "above_valence_band_eV": 1.93, "below_conduction_band_eV": 1.8}]}, "structure": {"cell": {"a": 5.023, "b": 11.979, "c": 5.307}, "sites": [["Bi", "4c", 0, 0.1148, 0.25], ["V", "4c", 0, 0.3935, 0.25], ["O", "8d", 0.1467, 0.3076, 0.0436], ["O", "8d", 0.2442, 0.0343, 0.9154]], "relaxed_in": "r²SCAN", "starting_structure": "a measured one from the Crystallography Open Database"}, "ground_state": {"method": "r²SCAN", "program": "our DFT code", "energy_above_hull_meV_per_atom": 8, "magnetic_order": "none"}, "notes_on_the_results": {"notes": ["Charges from +2 to −2 were calculated, in a supercell of 96 atoms whose images lie 10.6 Å apart. There, at one mean-value k-point, away from Γ, VASP relaxed 18 defect structures with PBEsol, and then, with r²SCAN, the best at each charge that the defect held. A relaxation stops, often at its first step in the second functional, once it is predicted to gain under 4 meV more in the first or 8 meV in the second, and that gain is counted. One that runs out of steps may have up to 50 meV left. The size correction (after Kumagai and Oba) uses a static permittivity taken as 34 to 189 by axis. In our DFT code's perturbation theory with r²SCAN a polar vibration is too near zero in frequency to fix the permittivity, and that vibration is taken as real and very soft.", "VASP then ran HSE06 on six of the defect's structures and on the perfect cell, with the atoms held. Those are the states that were stable in r²SCAN or might become so, and the hybrid hasn't tested any other charge. The valence-band top is the perfect cell's highest level, moved by r²SCAN's step from its k-point to the true top, and the gap of 3.7 eV is HSE06's by our DFT code. These values leave out spin–orbit coupling, which narrows the ground state's gap by 0.16 eV.", "As the Fermi level rises through the gap, the defect's charge goes from +2 to +1, then 0, then −2. (+2/+1) lies 1.20 eV above the valence-band top and 2.53 eV below the conduction-band bottom. (+1/0) lies 1.42 eV above the valence-band top and 2.31 eV below the conduction-band bottom. (0/−2) lies 1.93 eV above the valence-band top and 1.80 eV below the conduction-band bottom. It takes more than one electron at once (negative U), and there the charge −1 lies 0.61 eV higher.", "Counting from the valence-band top, the study from r²SCAN's energies, in the same gap, has (+2/+1) at 1.12 eV; (+1/0) at 1.29 eV; (0/−2) at 1.80 eV.", "At a charge of −2, it has 2 V at 2.05 to 2.10 Å, 2 Bi at 2.27 to 2.34 Å and 4 O at 2.35 to 2.46 Å. At a charge of 0, it has 1 O at 1.49 Å. At a charge of +1, with one unpaired electron and 88% of the atoms' spin on two O, it has 1 O at 1.33 Å. At a charge of +2, with two unpaired electrons and 89% of the atoms' spin on two O, it has 1 O at 1.23 Å, and one V atom has moved 0.8 Å away from it.", "At a charge of +2, HSE06 leaves a force of 2.0 eV/Å, net of any in the perfect cell, on an atom, so that state might gain up to some tenths of an eV by relaxing.", "The charge +1 is stable by only 0.11 eV, which is within this method's error, so it may not be stable at all. In such a compound of Bi and V, HSE06's gap may be too wide as well as too narrow, and the levels' depths err with it.", "The remaining notes are on the crystal's structure and ground state.", "The crystal lies 8 meV per atom above another structure of this formula, one from the Materials Project in space group I4_1/a.", "Without spin–orbit coupling, a wide gap in r²SCAN of an oxide of Bi is typically within about 10% of the measured edge of absorption."]}, "run_times": {"this_property": ["Our DFT code, r²SCAN single point (24 atoms, 32 k-points): 13 s on 4 vCPUs (Intel Xeon 6975P-C).", "Our DFT code, HSE06 single point with band energies (24 atoms, 36 k-points, bands at 6 k-points): 3.5 min on 16 vCPUs (AMD EPYC).", "Our DFT code, r²SCAN single point with band energies (24 atoms, 64 k-points, bands at 4 k-points): 14 s on 4 vCPUs (AMD EPYC 9R45).", "Our DFT code, r²SCAN DFPT Γ-point phonons, permittivity and Born charges with their ground state (24 atoms, 48 k-points, further k-points of its own for the field's response): 6.5 min on 16 vCPUs (Intel Xeon).", "Our DFT code, r²SCAN DFPT Γ-point phonons with their ground state (24 atoms, 192 k-points): 4.4 min on 16 vCPUs (Intel Xeon).", "pydefect, finite-size charge corrections, 31 runs: 2 to 12 s each on 4 vCPUs, summing to 96 s.", "Its runs, timed or not, include those on the perfect crystal, and the semilocal search for the defect's structures."]}}